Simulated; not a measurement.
{"formula": "In2O3", "space_group": "Ia-3", "property": "relaxed structure and ground state", "method": {"name": "RPBE", "program": "dft", "in_general": "The crystal is relaxed with density functional theory in a plane-wave PAW code, using RPBE, a GGA functional, with spin. DFT starts from a learned potential's guess (PET-MAD or PET-OMat) where that lies near the starting structure, and from the starting structure too where the guess goes far. A few collinear magnetic orders are tried wherever a moment survives, and the relaxation keeps the starting symmetry unless such an order lowers it. All this is at 0 K, for perfectly ordered crystals, without zero-point energy, spin–orbit coupling, a Hubbard U or long-range dispersion forces."}, "structure": {"cell": {"a": 10.381}, "sites": [["In", "8a", 0, 0, 0], ["In", "24d", 0.2843, 0, 0.25], ["O", "48e", 0.0952, 0.1393, 0.6329]], "relaxed_in": "RPBE", "starting_structure": "a measured one from the Crystallography Open Database", "before_relaxation": {"space_group": "Ia-3", "cell": {"a": 10.117}, "sites": [["In", "8a", 0, 0, 0], ["In", "24d", 0.2837, 0, 0.25], ["O", "48e", 0.0942, 0.1412, 0.6296]]}}, "values": {"volume_Å3_per_atom": 13.98, "density_g_per_cm3": 6.59, "formation_energy_eV_per_atom": -1.403, "band_gap_eV": 0.91, "least_direct_gap_eV": 0.91, "magnetic_order": "none"}, "measured": ["Measured at an unlisted temperature: a = 10.117 Å (Marezio, Acta Crystallographica, 1966; COD 2310009). The relaxed volume is 8.0% larger. In the measured cell, the relaxed fractional coordinates put every atom within 0.04 Å of its measured place."], "notes_on_the_results": {"notes": ["Relaxed In₂O₃: space group Ia-3, 40 atoms in the primitive cell, 13.98 Å³ per atom, 6.59 g/cm³", "Neighbours: In1 has 6 O at 2.23 Å [InO₆ octahedron, angles 81 to 99°]. In2 has 6 O (2 at 2.18, 2 at 2.26 and 2 at 2.27 Å). O has 4 In at 2.18 to 2.27 Å. The shortest In–In distance is 3.43 Å.", "Formation energy: −1.403 eV per atom, from tetragonal In (space group I4/mmm) and O₂ molecules.", "Magnetism: no moments survive from a start with parallel spins.", "Band gap (RPBE): 0.91 eV, direct, at Γ. The valence bands are as high at a point near k = (0.21, 0.05, 0), to within 0.01 eV. Here k is in the reciprocal axes of the conventional cell."]}, "run_times": {"this_calculation": ["The learned potential PET-MAD, first guess at the structure, which DFT may not use (40 atoms): 16 s on 4 vCPUs (Intel Xeon).", "RPBE single point, 2 runs (40 atoms): 13 s (5×5×5 k-mesh) and 26 s (3×3×3 k-mesh, spin-polarised) on 4 vCPUs (AMD EPYC).", "RPBE relaxation, 2 runs (40 atoms): 7 s (32 k-points, 2 steps) and 23 s (3×3×3 k-mesh, 7 steps) on 16 vCPUs (AMD EPYC).", "RPBE single point with band energies, 3 runs (40 atoms, 4×4×4 k-mesh): from 8 s (bands at 16 k-points) to 26 s (bands at 22 k-points) on 16 vCPUs, summing to 46 s.", "Together these used 24 vCPU-minutes."]}}